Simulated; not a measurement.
{"material": "amorphous SiO₂/largely crystalline HfO₂ with an oxide layer of 75% Pm and 25% Eu", "family": "dipole layers between amorphous silica and largely crystalline hafnia", "design": {"dopant": "Eu", "codopant": "Pm", "share": 75}, "added_cations_1e14_per_cm2": {"Eu": 1.81, "Pm": 5.44}, "method": "Learned potentials made this structure. NEP89 quenched the two films, and PET-MAD relaxed them, and then, with every mass set to 25 u, melted the middle of the stack at 5000 K, held it at 3200 K for 4.5 ps, cooled it to 1400 K in 9 ps and then to 100 K, and relaxed it. r²SCAN in VASP at 420 eV (PAW, Γ point, dipole correction) then relaxed it for up to 12 steps, towards 0.12 eV/Å. Atoms tagged 0 stayed where the potentials put them, and those tagged 2 moved as one body. A threshold shift is the vacuum step of a blank, which is the same stack with a layer of HfO₂, less this stack's. The learned potential is poor for open 4f shells, so it melted Y in place of Eu, and only the DFT relaxation tells the two apart. There Eu is trivalent, with its 4f electrons held in the core, so their levels are left out of the gap. The learned potential is poor for open 4f shells, so it melted La in place of Pm, and only the DFT relaxation tells the two apart. There Pm is trivalent, with its 4f electrons held in the core, so their levels are left out of the gap. Our DFT code has no PAW file of Eu, Gd or Yb with 4f in the core, so VASP calculated these cells. The undoped ones are our DFT code's.", "check_against_measurements": "This method missed its check: for six elements, differences between mean shifts were 0.32 V off, where 0.25 was allowed and predicting no change gives 0.44. That supports a large change's direction, and not its size. The other quantities are unchecked. No measured shift was compared for Eu. No measured shift was compared for Pm.", "limits": "There is no silicon channel, gate metal or fixed charge, and the layer was put at the interface by hand. The potentials have no explicit long-range electrostatics. PET-MAD's energies favour large dipoles more than r²SCAN's do, so it probably exaggerates differences between layers. The slab's free faces can set its gap. The melt's height is fixed by an assumed volume for each oxide, which the added thickness mostly repeats.", "note": "This is one small glass. Its step scatters from glass to glass by 0.6 to 1.2 V, depending on the layer, so only the mean of many is a prediction. A state's shares are of its weight inside VASP's PAW spheres, and another division would give other shares.", "caution": "Some of these results are doubtful; see the notes after them.", "zero_of_the_shifts": "The blank only adds HfO₂ to HfO₂, which should shift nothing, yet its vacuum step lies 0.26 ± 0.05 V from that of the stack with no layer, for an unknown cause. So the zero of these shifts is unsure by about that much, and those from the blank were mostly more negative than the measured ones.", "threshold_shift_of_all_cells_V": {"mean": -0.5, "standard_error": 0.063, "cells": 128, "mean_from_the_stack_with_no_layer": -0.236}, "r2SCAN": {"vacuum_step_hafnia_less_silica_eV": -0.712, "slab_gap_eV": 4.204, "highest_filled_state_shares": {"O": 0.94, "Si": 0.0, "Hf": 0.06, "Pm": 0.0, "Eu": 0.0}, "lowest_empty_state_shares": {"O": 0.14, "Si": 0.0, "Hf": 0.84, "Pm": 0.01, "Eu": 0.0}, "threshold_shift_V": -0.932, "largest_force_left_eV_per_angstrom": 0.112, "dopants": {"Eu": {"effective_coordination_number": 5.68, "oxygen_bond_angstrom": 2.355, "share_of_its_oxygens_on_Si": 0.42, "share_of_its_oxygens_on_Hf": 0.5}, "Pm": {"effective_coordination_number": 5.01, "oxygen_bond_angstrom": 2.353, "share_of_its_oxygens_on_Si": 0.62, "share_of_its_oxygens_on_Hf": 0.33}}, "Si_O_Si_bridges": 41, "oxygens_on_one_Si": 14, "O_O_bonds": 0}, "structure_from_the_learned_potentials": {"cell_angstrom": [10.5, 10.5, 29.0], "elements": "O O O O O O Si Si Si O O O Si O Si Si Si Si O O O O O Si O O O Si O O Si O O O Si O O O Si O O Si O O O O O Si Si O Si O O O O O Si O O Si O Si O Si Si Si O O Si O O O O Hf Hf O Hf Hf O O Hf O O O Hf O O O O O O O Hf O Hf O O O O O Hf Hf O O O Hf Hf Hf O Hf O Hf O O O Hf O Hf O O O O O Hf O O O O O Hf O O Hf O Hf O O O Hf O O Hf Hf O O O Pm Pm Pm Pm O Eu O O Pm O O O O O O Pm O Eu", "tags": "11001100000011010001100001110101101101101100000100001011100001010101011112222112122221212122212121222122211211112112121221211112221211111111221211111111111111111111", "positions_angstrom": [[0.948, 5.85, 12.157], [2.447, 5.681, 10.121], [2.245, 6.961, 5.797], [9.739, 0.756, 5.01], [1.584, 1.164, 11.06], [7.249, 9.99, 9.791], [4.377, 3.445, 6.578], [8.325, 4.834, 6.358], [2.793, 5.748, 6.725], [3.972, 4.904, 5.946], [1.731, 2.239, 8.648], [9.006, 8.667, 5.338], [9.113, 8.119, 14.864], [3.967, 2.179, 13.206], [6.05, 4.673, 8.586], [8.796, 1.604, 12.334], [5.438, 9.182, 6.414], [8.047, 7.608, 6.135], [8.058, 1.578, 6.781], [3.399, 2.962, 10.709], [3.836, 7.84, 10.414], [2.16, 9.079, 7.547], [0.265, 2.458, 6.587], [9.608, 6.411, 8.369], [4.755, 3.789, 8.138], [7.106, 4.096, 9.675], [10.095, 7.142, 18.827], [0.465, 10.485, 10.985], [3.973, 8.956, 5.739], [1.366, 4.428, 14.186], [6.451, 1.424, 6.658], [8.275, 3.076, 11.832], [3.494, 4.745, 12.64], [10.213, 9.863, 7.217], [2.18, 5.492, 13.3], [0.854, 3.705, 10.636], [1.187, 9.284, 5.14], [5.289, 5.849, 9.49], [4.156, 3.337, 12.11], [9.506, 5.06, 7.471], [10.049, 5.913, 9.904], [0.947, 5.337, 10.605], [5.422, 9.258, 8.057], [1.712, 4.614, 7.197], [3.032, 2.526, 6.464], [6.487, 8.022, 6.008], [5.645, 2.652, 5.946], [3.771, 6.479, 9.564], [9.346, 2.083, 5.921], [3.34, 6.514, 8.037], [2.411, 8.58, 6.011], [6.914, 4.845, 7.205], [9.806, 1.966, 13.558], [8.411, 7.38, 7.744], [0.53, 9.616, 9.619], [0.391, 9.401, 12.147], [1.923, 2.523, 10.228], [0.404, 7.352, 8.14], [8.251, 6.157, 5.421], [1.647, 2.975, 7.219], [6.047, 0.08, 5.855], [4.352, 9.114, 11.316], [5.942, 1.275, 8.191], [7.154, 4.17, 11.309], [10.173, 9.781, 5.596], [5.863, 10.401, 9.123], [8.738, 3.546, 5.437], [4.698, 10.377, 10.298], [0.667, 8.96, 8.161], [7.613, 5.552, 11.974], [3.35, 9.52, 12.51], [5.765, 8.71, 12.075], [10.301, 10.066, 17.939], [1.872, 4.317, 22.458], [8.869, 4.311, 22.464], [0.12, 0.176, 22.166], [0.125, 6.9, 23.559], [6.751, 6.172, 20.027], [7.215, 5.07, 18.44], [7.123, 5.426, 22.179], [8.912, 8.555, 18.273], [7.123, 0.177, 22.173], [5.374, 5.757, 23.99], [0.104, 2.897, 21.975], [3.621, 1.648, 23.559], [8.81, 4.958, 20.388], [1.87, 0.508, 23.976], [1.829, 4.37, 20.379], [5.369, 2.945, 23.943], [3.488, 8.991, 17.93], [1.88, 8.2, 23.922], [3.639, 8.15, 21.97], [0.116, 1.649, 23.558], [10.419, 4.21, 18.491], [3.63, 6.903, 23.558], [5.39, 9.771, 20.261], [8.876, 8.198, 23.936], [8.052, 3.021, 17.006], [1.876, 5.761, 23.982], [1.864, 2.947, 23.925], [5.375, 9.562, 22.454], [0.268, 5.669, 19.903], [8.872, 0.502, 23.984], [3.625, 0.177, 22.164], [5.38, 8.199, 23.934], [7.084, 0.313, 19.867], [3.548, 5.23, 19.692], [5.375, 4.312, 22.467], [2.841, 2.184, 16.365], [3.43, 8.439, 19.834], [7.31, 10.259, 17.957], [6.256, 1.76, 17.06], [5.367, 0.502, 23.982], [2.205, 6.819, 19.8], [5.578, 6.512, 16.315], [7.119, 1.649, 23.566], [6.679, 2.109, 19.098], [8.871, 9.562, 22.457], [5.398, 4.64, 20.379], [8.878, 5.755, 23.988], [3.629, 2.898, 21.977], [3.011, 4.508, 17.979], [3.627, 5.424, 22.174], [1.575, 3.158, 17.642], [4.833, 6.935, 19.527], [7.068, 1.056, 15.391], [7.472, 5.177, 14.787], [8.863, 2.946, 23.942], [7.117, 2.895, 21.981], [1.873, 9.566, 22.45], [7.186, 7.757, 18.893], [0.122, 5.423, 22.173], [6.617, 4.863, 16.521], [5.394, 3.378, 16.406], [2.847, 0.278, 17.054], [1.706, 1.368, 18.591], [8.885, 9.715, 20.232], [9.986, 9.49, 14.75], [0.23, 0.349, 19.701], [5.405, 8.846, 15.012], [0.119, 8.148, 21.973], [7.128, 6.902, 23.565], [8.502, 3.419, 18.914], [7.129, 8.147, 21.976], [9.539, 0.804, 11.079], [9.281, 1.739, 19.639], [5.762, 6.921, 13.908], [9.377, 4.917, 13.657], [5.482, 0.255, 13.865], [1.784, 2.117, 14.293], [5.712, 3.644, 11.853], [1.561, 8.705, 13.846], [7.604, 0.568, 12.688], [7.927, 8.014, 13.744], [9.297, 0.921, 15.9], [10.206, 6.956, 14.536], [8.42, 8.127, 16.359], [1.837, 9.659, 20.322], [2.152, 10.309, 15.284], [2.759, 6.852, 13.889], [4.805, 0.389, 16.817], [8.113, 9.018, 11.558], [0.332, 2.611, 16.153], [5.674, 8.58, 17.159]]}, "structure_after_r2SCAN": {"cell_angstrom": [10.5, 10.5, 29.0], "elements": "O O O O O O Si Si Si O O O Si O Si Si Si Si O O O O O Si O O O Si O O Si O O O Si O O O Si O O Si O O O O O Si Si O Si O O O O O Si O O Si O Si O Si Si Si O O Si O O O O Hf Hf O Hf Hf O O Hf O O O Hf O O O O O O O Hf O Hf O O O O O Hf Hf O O O Hf Hf Hf O Hf O Hf O O O Hf O Hf O O O O O Hf O O O O O Hf O O Hf O Hf O O O Hf O O Hf Hf O O O Pm Pm Pm Pm O Eu O O Pm O O O O O O Pm O Eu", "tags": "11001100000011010001100001110101101101101100000100001011100001010101011112222112122221212122212121222122211211112112121221211112221211111111221211111111111111111111", "positions_angstrom": [[0.878, 5.857, 12.127], [2.436, 5.661, 10.117], [2.245, 6.961, 5.797], [9.739, 0.756, 5.01], [1.451, 1.154, 11.075], [7.23, 9.978, 9.778], [4.377, 3.445, 6.578], [8.325, 4.834, 6.358], [2.793, 5.748, 6.725], [3.972, 4.904, 5.946], [1.731, 2.239, 8.648], [9.006, 8.667, 5.338], [8.925, 8.119, 14.801], [3.811, 2.086, 13.262], [6.05, 4.673, 8.586], [8.695, 1.629, 12.341], [5.438, 9.182, 6.414], [8.047, 7.608, 6.135], [8.058, 1.578, 6.781], [3.349, 2.889, 10.745], [3.808, 7.835, 10.402], [2.16, 9.079, 7.547], [0.265, 2.458, 6.587], [9.608, 6.411, 8.369], [4.755, 3.789, 8.138], [7.046, 4.059, 9.711], [9.685, 7.103, 18.741], [0.321, 10.491, 10.959], [3.973, 8.956, 5.739], [1.139, 4.427, 14.138], [6.451, 1.424, 6.658], [8.225, 3.134, 11.9], [3.36, 4.653, 12.695], [10.213, 9.863, 7.217], [2.06, 5.463, 13.308], [0.822, 3.698, 10.618], [1.187, 9.284, 5.14], [5.287, 5.857, 9.481], [4.054, 3.255, 12.177], [9.506, 5.06, 7.471], [10.03, 5.898, 9.888], [0.928, 5.326, 10.587], [5.422, 9.258, 8.057], [1.712, 4.614, 7.197], [3.032, 2.526, 6.464], [6.487, 8.022, 6.008], [5.645, 2.652, 5.946], [3.758, 6.468, 9.565], [9.346, 2.083, 5.921], [3.34, 6.514, 8.037], [2.411, 8.58, 6.011], [6.914, 4.845, 7.205], [9.728, 1.864, 13.572], [8.411, 7.38, 7.744], [0.501, 9.648, 9.593], [0.133, 9.358, 12.072], [1.873, 2.491, 10.242], [0.404, 7.352, 8.14], [8.251, 6.157, 5.421], [1.647, 2.975, 7.219], [6.047, 0.08, 5.855], [4.274, 9.135, 11.283], [5.942, 1.275, 8.191], [7.043, 4.158, 11.35], [10.173, 9.781, 5.596], [5.847, 10.402, 9.124], [8.738, 3.546, 5.437], [4.654, 10.391, 10.268], [0.667, 8.96, 8.161], [7.467, 5.567, 11.983], [3.231, 9.546, 12.441], [5.678, 8.773, 12.085], [9.814, 10.082, 17.808], [1.422, 4.222, 22.292], [8.419, 4.216, 22.298], [-0.33, 0.08, 22.0], [-0.325, 6.805, 23.393], [6.329, 6.053, 19.856], [6.767, 4.912, 18.29], [6.673, 5.331, 22.013], [8.495, 8.504, 18.161], [6.673, 0.082, 22.007], [4.924, 5.662, 23.824], [-0.346, 2.802, 21.809], [3.171, 1.552, 23.393], [8.35, 4.889, 20.244], [1.42, 0.412, 23.81], [1.388, 4.286, 20.213], [4.919, 2.85, 23.777], [3.011, 8.971, 17.817], [1.43, 8.105, 23.756], [3.189, 8.054, 21.804], [-0.334, 1.554, 23.392], [9.966, 4.142, 18.395], [3.18, 6.807, 23.392], [4.966, 9.693, 20.118], [8.426, 8.102, 23.77], [7.758, 2.86, 16.908], [1.426, 5.665, 23.816], [1.414, 2.852, 23.759], [4.926, 9.467, 22.288], [-0.179, 5.609, 19.774], [8.422, 0.407, 23.818], [3.175, 0.082, 21.998], [4.93, 8.104, 23.768], [6.67, 0.261, 19.75], [3.113, 5.198, 19.575], [4.925, 4.216, 22.3], [2.538, 2.228, 16.42], [2.962, 8.361, 19.692], [6.889, 10.132, 17.88], [5.947, 1.63, 16.901], [4.917, 0.407, 23.815], [1.755, 6.755, 19.708], [5.35, 6.382, 16.084], [6.669, 1.553, 23.4], [6.243, 2.023, 18.934], [8.421, 9.466, 22.29], [4.949, 4.579, 20.231], [8.428, 5.66, 23.822], [3.179, 2.803, 21.811], [2.587, 4.546, 17.852], [3.177, 5.329, 22.008], [1.177, 3.151, 17.634], [4.396, 6.881, 19.329], [6.834, 0.867, 15.314], [7.418, 5.148, 14.735], [8.413, 2.85, 23.775], [6.667, 2.8, 21.814], [1.424, 9.471, 22.284], [6.81, 7.595, 18.724], [-0.328, 5.328, 22.007], [6.365, 4.73, 16.326], [5.182, 3.232, 16.093], [2.493, 0.308, 17.008], [1.258, 1.333, 18.54], [8.449, 9.618, 20.106], [9.707, 9.53, 14.687], [-0.218, 0.299, 19.585], [5.184, 8.809, 14.911], [-0.331, 8.053, 21.807], [6.678, 6.807, 23.399], [8.07, 3.317, 18.81], [6.679, 8.051, 21.809], [9.403, 0.831, 11.06], [8.777, 1.637, 19.6], [5.728, 6.944, 13.862], [9.257, 5.068, 13.561], [5.315, 0.182, 13.77], [1.597, 2.19, 14.369], [5.618, 3.583, 11.909], [1.395, 8.707, 13.799], [7.442, 0.638, 12.658], [7.782, 7.962, 13.64], [9.051, 0.93, 15.778], [10.07, 7.002, 14.45], [8.191, 8.018, 16.253], [1.377, 9.58, 20.178], [1.819, 10.423, 15.221], [2.643, 6.831, 13.873], [4.435, 0.335, 16.709], [7.991, 9.175, 11.64], [0.045, 2.602, 16.091], [5.229, 8.479, 17.094]]}, "notes_on_the_results": {"known_limit": "Where our DFT code holds a lanthanide's 4f shell in the core, it uses pslibrary's PAW files with an added f projector. That projector was set by agreement with VASP, so a repeat in VASP isn't wholly independent. "}, "run_times": ["melt and quench of 2 cells with the learned potential PET-MAD, 64 runs (164 atoms): 1,916 to 7,999 s each on 4 vCPUs (AMD EPYC, Intel Xeon).", "r²SCAN relaxation in VASP, 128 runs (164 atoms): 861 to 7,116 s each on 16 vCPUs (AMD EPYC, Intel Xeon).", "HSE06 single point in VASP, 4 runs (164 atoms): 1,146 to 2,007 s each on 16 vCPUs (AMD EPYC)."]}